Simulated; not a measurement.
{"formula": "NbGe2", "space_group": "P6_422", "property": "Bader charges", "method": {"name": "r²SCAN, with Bader's analysis of the density", "program": "our DFT code", "known_error": "In our tests on over 100 crystals, our DFT code's and VASP's mean charges of an element differed by 0.01 e in the median, and by about 0.3 e at most, in perchlorates, where our DFT code's match a calculation with all the electrons."}, "notes": ["A Bader charge is not an oxidation state: in a salt it's usually smaller, and in an alloy it also counts how the atoms share the space.", "Our own script averages the atoms' charges, and gives any maximum of the density on a bond between two like atoms of a non-metal or metalloid to those atoms.", "Electrons between the atoms, as in an electride, count as an atom's unless the density has a maximum there."], "structure": {"cell": {"a": 4.979, "c": 6.776}, "sites": [["Nb", "3c", 0.5, 0, 0], ["Ge", "6i", 0.1633, 0.3266, 0]], "relaxed_in": "r²SCAN", "starting_structure": "a calculated one from the Alexandria database"}, "values": {"mean_charges_e": {"Nb": 0.97, "Ge": -0.48}, "mean_basin_volumes_Å3": {"Nb": 14.6, "Ge": 16.9}}, "ground_state": {"method": "r²SCAN", "program": "our DFT code", "energy_above_hull_meV_per_atom": 0, "magnetic_order": "none"}, "run_times": {"this_property": ["Our DFT code, r²SCAN single point with Bader charges (9 atoms, 800 k-points): 32 s on 4 vCPUs (Intel Xeon)."]}}